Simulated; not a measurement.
{"material": "amorphous Al₀.₆In₀.₄O₁.₂₉N₀.₁₄ on 4H-SiC", "family": "amorphous insulators on GaN and silicon carbide", "design": {"channel": "4H-SiC", "host": "Al", "guest": "In", "share": 0.4, "nitrogen": 0.1}, "what": "one cell of amorphous Al₀.₆In₀.₄O₁.₂₉N₀.₁₄", "formula": "Al30In20N6O66", "method": "Quenched from the melt with the learned potential PET-MAD, which also gave the vibrations, and relaxed with its cell in r²SCAN (our DFT code). The gap with vibrations is from one snapshot, so its difference from the gap at rest is noisy. A gap is at Γ. It passes over one filled level for every 20 anions, and up to as many empty ones that are spread over fewer than ten atoms. The optical permittivity is from r²SCAN in VASP.", "check_against_measurements": {"summary": "Barriers for holes were compared with 18 photoemission values from three groups, mostly of simple oxides on GaN. A change of insulator within one group's values was 0.63 eV off, against 1.03 eV for predicting no change, but among the metal oxides alone it was hardly better than predicting no change. Barriers for electrons failed the same check (1.6 eV off, no better than no change), and oxynitrides, the interface's own dipole and the other properties are unchecked.", "properties": {"barrier for holes": {"bar": "missed, with an error in a change of 0.63 eV, where 0.5 was allowed and predicting no change gives 1.03", "least_change_taken_as_resolved": "0.65 eV"}}, "failed": {"barrier for electrons": "an error in a change of 1.63 eV, against a bar of 0.50 and 1.60 for predicting no change"}}, "known_limit": "Against 12 measured cases on GaN and SiC, ten of this method's conduction edges were within about 0.8 eV, as often high as low. MgO's was about 3 eV too low, and that of an oxide of Al and Ti 1.5 eV too high. So a change in the barrier for electrons between insulators was no better than predicting none.", "caveats": ["By our own rule, a cell is partly crystallised if its cations' strongest Bragg peak is over half a perfect crystal's. Glassy ones have 0.15 to 0.4 of it, and some lie between.", "The hybrid's gaps of these glasses can miss those of real films by about 2 eV either way. Silica's is 9.9 eV against a measured 8.9 (Afanas'ev and Stesmans, 2000), and MgO's barriers on GaN are 2.3 eV for holes and 0.1 for electrons, against a measured 1.2 and 2.8 (Supardan and colleagues, 2019)."], "quench_ps": 14.4, "partly_crystallised": false, "density_g_cm3": 4.598, "optical_permittivity_zz": 3.476, "gap_ev": {"r2scan": 2.182, "hse06": 3.095, "dielectric_dependent_pbe0": 4.151, "dielectric_dependent_pbe0_with_vibrations": 3.986}, "cations": {"Al": {"anions_around": 4.3, "median_bond_angstrom": 1.78}, "In": {"anions_around": 5.05, "median_bond_angstrom": 2.169}}, "largest_force_left_ev_angstrom": 0.024, "structure_from_learned_potential": {"lattice_angstrom": [[11.545, 0.0, 0.0], [0.0, 11.545, 0.0], [0.0, 0.0, 11.545]], "sites_fractional": [["O", 0.2275, 0.0636, 0.0491], ["In", 0.8357, 0.3572, 0.4445], ["O", 0.963, 0.6605, 0.783], ["In", 0.5308, 0.3339, 0.5556], ["In", 0.5896, 0.7045, 0.2803], ["Al", 0.3663, 0.626, 0.8447], ["Al", 0.5606, 0.3251, 0.0538], ["O", 0.5991, 0.8792, 0.3219], ["N", 0.4326, 0.2489, 0.4084], ["O", 0.886, 0.5198, 0.5305], ["Al", 0.066, 0.2651, 0.3393], ["Al", 0.6739, 0.8246, 0.9911], ["In", 0.3179, 0.7837, 0.3702], ["In", 0.0579, 0.2486, 0.8934], ["O", 0.3357, 0.4986, 0.2611], ["O", 0.3607, 0.2033, 0.1533], ["Al", 0.4473, 0.6323, 0.5827], ["O", 0.3398, 0.3679, 0.5894], ["Al", 0.0863, 0.8638, 0.5404], ["O", 0.7691, 0.1935, 0.1327], ["O", 0.8105, 0.1331, 0.6393], ["Al", 0.7855, 0.3831, 0.9221], ["Al", 0.6018, 0.956, 0.1777], ["In", 0.8846, 0.5934, 0.3018], ["Al", 0.489, 0.9574, 0.8017], ["Al", 0.4041, 0.5711, 0.1262], ["Al", 0.1766, 0.6201, 0.5589], ["In", 0.8429, 0.8481, 0.3636], ["O", 0.382, 0.006, 0.7034], ["O", 0.7336, 0.2175, 0.3931], ["O", 0.5393, 0.1969, 0.9789], ["O", 0.2096, 0.6346, 0.4135], ["Al", 0.3903, 0.0973, 0.0158], ["O", 0.5487, 0.524, 0.5496], ["O", 0.9583, 0.8743, 0.0277], ["O", 0.7172, 0.3589, 0.5943], ["O", 0.7286, 0.9487, 0.5029], ["Al", 0.8626, 0.9896, 0.9883], ["O", 0.7898, 0.7252, 0.9613], ["O", 0.1037, 0.7355, 0.6226], ["O", 0.9876, 0.9572, 0.6074], ["O", 0.5927, 0.8373, 0.8631], ["Al", 0.2041, 0.1873, 0.1366], ["Al", 0.9894, 0.9829, 0.7557], ["In", 0.1234, 0.9389, 0.9902], ["Al", 0.2903, 0.2756, 0.4764], ["O", 0.1792, 0.317, 0.7551], ["In", 0.7298, 0.9821, 0.687], ["O", 0.5719, 0.5581, 0.1833], ["O", 0.9698, 0.3017, 0.2234], ["O", 0.5044, 0.2567, 0.7203], ["O", 0.6061, 0.0554, 0.796], ["O", 0.9048, 0.0095, 0.3147], ["O", 0.9617, 0.1048, 0.0176], ["Al", 0.7013, 0.4696, 0.1716], ["O", 0.3323, 0.2042, 0.9087], ["In", 0.3965, 0.8302, 0.068], ["Al", 0.6834, 0.204, 0.2526], ["In", 0.2921, 0.3791, 0.9673], ["O", 0.8428, 0.5328, 0.1276], ["O", 0.9128, 0.3314, 0.9887], ["O", 0.2344, 0.8915, 0.5201], ["N", 0.7472, 0.6929, 0.3954], ["O", 0.0329, 0.8381, 0.4018], ["O", 0.4527, 0.9926, 0.1333], ["Al", 0.9141, 0.7277, 0.0658], ["O", 0.7251, 0.6806, 0.7143], ["O", 0.9388, 0.3169, 0.7271], ["O", 0.6773, 0.4152, 0.0198], ["O", 0.4702, 0.6742, 0.7345], ["O", 0.4388, 0.417, 0.0671], ["O", 0.2752, 0.9326, 0.2853], ["In", 0.9555, 0.4933, 0.6945], ["O", 0.423, 0.6625, 0.9825], ["N", 0.1411, 0.3126, 0.047], ["O", 0.471, 0.7449, 0.4766], ["Al", 0.5883, 0.1996, 0.8341], ["Al", 0.178, 0.6632, 0.0066], ["O", 0.5876, 0.8071, 0.1122], ["O", 0.7263, 0.9573, 0.0515], ["Al", 0.5709, 0.8953, 0.4785], ["O", 0.2512, 0.5465, 0.0623], ["O", 0.6008, 0.3276, 0.2043], ["N", 0.155, 0.1503, 0.2814], ["O", 0.5948, 0.0864, 0.2558], ["In", 0.0749, 0.2119, 0.6228], ["Al", 0.1976, 0.5072, 0.3257], ["Al", 0.5967, 0.7539, 0.7393], ["O", 0.0856, 0.8815, 0.8197], ["In", 0.0181, 0.4534, 0.1049], ["Al", 0.0938, 0.737, 0.7754], ["Al", 0.3255, 0.006, 0.5619], ["Al", 0.8199, 0.6482, 0.8321], ["N", 0.2447, 0.1485, 0.5656], ["O", 0.8859, 0.7522, 0.2107], ["O", 0.0564, 0.526, 0.2694], ["In", 0.098, 0.9842, 0.3094], ["Al", 0.9091, 0.2216, 0.1068], ["O", 0.5789, 0.872, 0.6446], ["O", 0.0292, 0.6336, 0.0244], ["Al", 0.2563, 0.444, 0.6914], ["O", 0.2148, 0.8012, 0.0567], ["N", 0.9769, 0.2393, 0.4705], ["O", 0.1853, 0.3627, 0.3907], ["O", 0.3361, 0.478, 0.8206], ["O", 0.4479, 0.9902, 0.468], ["Al", 0.7943, 0.2715, 0.6944], ["In", 0.3299, 0.191, 0.7313], ["O", 0.7569, 0.4588, 0.3208], ["O", 0.3091, 0.5915, 0.6215], ["O", 0.2131, 0.6766, 0.8511], ["In", 0.4098, 0.0755, 0.303], ["O", 0.1209, 0.4979, 0.6297], ["O", 0.4062, 0.9638, 0.928], ["In", 0.8485, 0.096, 0.4621], ["In", 0.7183, 0.5869, 0.5402], ["In", 0.4255, 0.3478, 0.2589], ["O", 0.7243, 0.2728, 0.8311], ["O", 0.8535, 0.9691, 0.829], ["O", 0.0595, 0.1137, 0.779], ["O", 0.4007, 0.7124, 0.2179], ["O", 0.8192, 0.4977, 0.8305]]}, "structure_after_r2scan": {"lattice_angstrom": [[11.345, 0.017, -0.077], [0.017, 11.836, 0.002], [-0.077, 0.002, 11.42]], "sites_fractional": [["O", 0.2253, 0.0647, 0.0499], ["In", 0.8346, 0.3586, 0.4438], ["O", 0.9658, 0.6562, 0.7822], ["In", 0.5321, 0.3352, 0.5559], ["In", 0.5885, 0.7045, 0.281], ["Al", 0.369, 0.6233, 0.8439], ["Al", 0.558, 0.3206, 0.0547], ["O", 0.6025, 0.8778, 0.3224], ["N", 0.4343, 0.2465, 0.4078], ["O", 0.8847, 0.5163, 0.5341], ["Al", 0.0649, 0.2639, 0.3393], ["Al", 0.6794, 0.8278, 0.9918], ["In", 0.3136, 0.7849, 0.3693], ["In", 0.0537, 0.2448, 0.8945], ["O", 0.3379, 0.4984, 0.2639], ["O", 0.3618, 0.1992, 0.1538], ["Al", 0.4484, 0.6313, 0.5808], ["O", 0.341, 0.3671, 0.587], ["Al", 0.0858, 0.862, 0.538], ["O", 0.7629, 0.1959, 0.1293], ["O", 0.8112, 0.1327, 0.6423], ["Al", 0.7804, 0.3868, 0.9223], ["Al", 0.6054, 0.9556, 0.1801], ["In", 0.8809, 0.5965, 0.2971], ["Al", 0.4875, 0.9573, 0.8033], ["Al", 0.4045, 0.5681, 0.1275], ["Al", 0.1742, 0.6176, 0.5582], ["In", 0.8411, 0.8497, 0.3609], ["O", 0.3808, 0.0086, 0.7036], ["O", 0.7338, 0.2196, 0.3927], ["O", 0.5394, 0.1934, 0.9818], ["O", 0.2085, 0.6337, 0.412], ["Al", 0.3892, 0.0952, 0.017], ["O", 0.5498, 0.5236, 0.5494], ["O", 0.9701, 0.888, 0.0325], ["O", 0.7172, 0.3537, 0.5953], ["O", 0.7289, 0.9515, 0.5041], ["Al", 0.8672, 0.9969, 0.9906], ["O", 0.7974, 0.733, 0.9589], ["O", 0.1036, 0.7344, 0.6181], ["O", 0.9867, 0.9551, 0.6045], ["O", 0.5907, 0.8391, 0.8652], ["Al", 0.2019, 0.1867, 0.1357], ["Al", 0.9936, 0.9832, 0.7534], ["In", 0.141, 0.9346, 0.9805], ["Al", 0.291, 0.2741, 0.4753], ["O", 0.1813, 0.3188, 0.7553], ["In", 0.7303, 0.9841, 0.6885], ["O", 0.5683, 0.5584, 0.1838], ["O", 0.9662, 0.3042, 0.2249], ["O", 0.5064, 0.2527, 0.7202], ["O", 0.6061, 0.0542, 0.8008], ["O", 0.901, 0.0092, 0.3134], ["O", 0.9575, 0.1163, 0.0159], ["Al", 0.695, 0.466, 0.176], ["O", 0.3297, 0.2009, 0.9092], ["In", 0.4027, 0.8264, 0.0676], ["Al", 0.6802, 0.2022, 0.2524], ["In", 0.2894, 0.3763, 0.9626], ["O", 0.8388, 0.5193, 0.1325], ["O", 0.9104, 0.3363, 0.9889], ["O", 0.2349, 0.8929, 0.5217], ["N", 0.7499, 0.6968, 0.3948], ["O", 0.0342, 0.8399, 0.396], ["O", 0.4544, 0.9902, 0.1324], ["Al", 0.9246, 0.746, 0.0626], ["O", 0.7254, 0.6835, 0.7136], ["O", 0.9398, 0.3151, 0.7325], ["O", 0.6696, 0.4141, 0.0193], ["O", 0.4711, 0.6752, 0.7342], ["O", 0.4351, 0.4119, 0.069], ["O", 0.2734, 0.933, 0.2849], ["In", 0.9544, 0.4887, 0.6994], ["O", 0.4239, 0.658, 0.9848], ["N", 0.1406, 0.3121, 0.0477], ["O", 0.4717, 0.7436, 0.4763], ["Al", 0.5899, 0.196, 0.8366], ["Al", 0.1801, 0.6618, 0.0065], ["O", 0.5917, 0.808, 0.1126], ["O", 0.7307, 0.9575, 0.0536], ["Al", 0.5723, 0.8973, 0.4788], ["O", 0.248, 0.5434, 0.0621], ["O", 0.5996, 0.327, 0.2073], ["N", 0.1532, 0.15, 0.2817], ["O", 0.5977, 0.0829, 0.2595], ["In", 0.0758, 0.2129, 0.6241], ["Al", 0.1977, 0.5066, 0.3268], ["Al", 0.5968, 0.7577, 0.739], ["O", 0.0889, 0.8777, 0.8138], ["In", 0.0171, 0.4533, 0.1053], ["Al", 0.0946, 0.735, 0.7721], ["Al", 0.3244, 0.0079, 0.5604], ["Al", 0.8215, 0.6484, 0.8327], ["N", 0.2449, 0.1494, 0.563], ["O", 0.8804, 0.7536, 0.2053], ["O", 0.0545, 0.5271, 0.2692], ["In", 0.0952, 0.9871, 0.3059], ["Al", 0.9038, 0.2287, 0.1054], ["O", 0.5781, 0.8742, 0.6455], ["O", 0.0284, 0.6414, 0.0255], ["Al", 0.2585, 0.443, 0.6893], ["O", 0.2193, 0.7969, 0.0559], ["N", 0.9755, 0.2391, 0.4712], ["O", 0.1852, 0.3619, 0.3874], ["O", 0.3387, 0.4784, 0.8207], ["O", 0.4482, 0.9905, 0.4669], ["Al", 0.7944, 0.2682, 0.696], ["In", 0.3305, 0.1893, 0.7308], ["O", 0.7474, 0.466, 0.3306], ["O", 0.3102, 0.5867, 0.62], ["O", 0.2152, 0.6752, 0.8496], ["In", 0.4098, 0.0759, 0.3027], ["O", 0.1196, 0.4978, 0.6299], ["O", 0.3978, 0.9612, 0.9273], ["In", 0.8471, 0.0974, 0.4616], ["In", 0.7189, 0.5888, 0.5353], ["In", 0.4205, 0.3459, 0.2592], ["O", 0.7245, 0.2727, 0.8336], ["O", 0.8582, 0.9716, 0.8307], ["O", 0.0652, 0.1108, 0.7789], ["O", 0.3998, 0.7115, 0.2195], ["O", 0.8159, 0.5008, 0.8332]]}, "run_times": ["r²SCAN and HSE06 on the channel's crystal in our DFT code (8 atoms): 8 s on 16 vCPUs (Intel Xeon).", "melt, quench and vibrations of the glass with PET-MAD, 6 runs (122 atoms): 2,618 to 3,286 s each on 4 vCPUs (AMD EPYC).", "r²SCAN relaxation of the glass in our DFT code, 6 runs (122 atoms): 115 to 211 s each on 16 vCPUs (AMD EPYC, Intel Xeon).", "levels of the glass in our DFT code, once with HSE06 and twice with dielectric-dependent PBE0, 6 runs (122 atoms): 217 to 727 s each on 16 vCPUs (AMD EPYC, Intel Xeon).", "melt and quench of the insulator on the channel with PET-MAD, 10 runs (296 atoms): 1,375 to 2,156 s each on 16 vCPUs (AMD EPYC).", "r²SCAN relaxation of the stack in our DFT code, 10 runs (392 atoms): 170 to 705 s each on 16 vCPUs (AMD EPYC, Intel Xeon)."]}